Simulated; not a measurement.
{"formula": "Tl2ZrI5Cl", "space_group": "I4mm", "property": "refractive index and optical absorption", "method": {"name": "r²SCAN+rVV10 by independent particles, moved to HSE06's gap, without excitons, local fields, phonons or spin–orbit coupling", "program": "dft", "known_error": "In our tests on 54 crystals with direct gaps over 1.2 eV, it missed the refractive index measured below the gap by 3% on average, while Abbe numbers were about a quarter too high, and absorption near the edge was often only half the measured."}, "notes": ["If p, d or f levels of Tl and I form a band edge, spin–orbit coupling mixes them, which can brighten a weak or forbidden transition, though not one that parity forbids, and can shrink the spread between polarisations.", "The onsets share the error of HSE06's gap. In our tests on ten halides of Tl or Pb, HSE06 without spin–orbit coupling missed the measured gap by 0.3 eV on average, either way.", "In our tests on five halides of Tl or Pb, HSE06's gap with the coupling was 0.4 to 1.0 eV narrower than the measured one.", "The remaining notes are on the crystal's structure and ground state.", "The gap of a halide in r²SCAN+rVV10 is typically 25 to 35% too narrow, by our tests.", "With spin–orbit coupling a gap in r²SCAN+rVV10 is usually too narrow, so it needn't be nearer the real one than the gap without."], "caution": "Some of these results are doubtful; see the notes after them.", "values": {"refractive_index_at_long_wavelengths": 2.33, "electronic_permittivity": 5.44, "refractive_index_at_589_nm": 2.57, "refractive_index_at_589_nm_by_polarisation": {"across c": 2.56, "along c": 2.59}, "birefringence_at_long_wavelengths": 0.011, "birefringence_at_589_nm": 0.026, "abbe_number": null, "onset_of_direct_absorption_at_1_per_μm_eV": 2.48, "onset_above_band_gap_eV": 0.35, "onset_of_direct_absorption_at_10_per_μm_eV": 2.93, "direct_absorption_at_589_nm_per_μm": 0, "efficiency_of_an_ideal_solar_cell_0.5_μm_thick_by_direct_absorption_percent": 11.3}, "structure": {"cell": {"a": 8.097, "c": 10.501}, "sites": [["Tl", "4b", 0, 0.5, 0], ["Zr", "2a", 0, 0, 0.2276], ["I", "2a", 0, 0, 0.9588], ["I", "8c", 0.2502, 0.2502, 0.216], ["Cl", "2a", 0, 0, 0.4576]], "relaxed_in": "r²SCAN+rVV10", "starting_structure": "a calculated one from the Alexandria database"}, "ground_state": {"method": "r²SCAN+rVV10", "program": "dft", "energy_above_hull_meV_per_atom": 50, "magnetic_order": "none"}, "notes_on_the_results": {"notes": ["Every transition is moved up by 0.57 eV, which makes the least direct gap 2.17 eV, as in HSE06. The band gap in HSE06 is 2.13 eV, and without phonons nothing is absorbed between the two.", "The transition across r²SCAN+rVV10's least direct gap, at Γ, is weak: its Kane energy 2|p|²/m is 0.01 eV, as a mean over polarisations (0.02 across c and 0.00 along c). That is summed over the 2 transitions within about 0.03 eV of the lowest. The first transition at that point whose mean Kane energy is 1 eV or more lies 0.91 eV higher.", "Direct absorption that is under 1 per μm, but can still matter in a thick piece, begins at the least direct gap of 2.17 eV.", "Some polarisation reaches 1 per μm at 2.46 eV, and at 2.64 eV all of them do, a spread of 0.18 eV. By axis, it is first reached at 2.64 eV across c and 2.46 eV along c.", "Up to 9 eV, the mean ε₂, smoothed by 0.1 eV, has peaks of 6.1 at 3.2 eV, 7.9 at 5.3 eV and 7.5 at 6.1 eV.", "The mean index rises by 0.3569 from 656 to 486 nm, for an Abbe number of 4.4, which doesn't count, since the crystal absorbs at or near those wavelengths.", "Sunlight (AM1.5G) offers 12.0 mA/cm² above the band gap of 2.13 eV, of which a film 500 nm thick on a mirror, with no reflection at its front, absorbs 6.8. With only the radiative loss of a perfect absorber with that gap, a film's efficiency would be 11.3%.", "Spin–orbit coupling, which is left out, narrows the least direct gap by 0.25 eV, and may move the onsets by as much. The absorption at 589 nm could then be much stronger.", "The remaining notes are on the crystal's structure and ground state.", "The crystal's relaxation moved far from the starting structure.", "The crystal's strongest bonds, judged by their lengths, formed layers before its relaxation, and now form a three-dimensional network."]}, "run_times": {"this_property": ["HSE06 single point with band energies (9 atoms, 3×3×3 k-mesh, bands at 4 k-points): 51 s on 16 vCPUs (Intel Xeon).", "r²SCAN+rVV10 single point with independent-particle optics (9 atoms, 75 k-points, 129 bands, k·p interpolation between the k-points): 81 s on 4 vCPUs (Intel Xeon).", "r²SCAN+rVV10 single point with independent-particle optics (9 atoms, 75 k-points, 1 k-point for the optics, 25 empty bands): 50 s on 4 vCPUs (Intel Xeon).", "Together these used 22 vCPU-minutes."]}}